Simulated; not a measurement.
{"formula": "Ti(HPO4)2·H2O", "space_group": "P2_1/c", "property": "relaxed structure and formation energy", "method": {"name": "r²SCAN+rVV10", "program": "dft", "known_error": "On layered crystals in our tests, it missed measured formation enthalpies by 0.08 eV per atom and volumes by 1.9% on average. Its competing phases and elements may have used any of our builds. Put on one zero, their energies agreed within 0.13 meV per atom in nine of ten, but about one magnetic run in fifty ended in another state."}, "notes": ["The hull is built from a list of measured and predicted phases of these elements, in the same method. Most of those were relaxed by a learned potential and then loosely by DFT, which in a few left the potential's cell as it was.", "In our tests the cohesive energies of 22 transition metals missed by 0.4 eV per atom on average, and a compound carries its elements' errors in proportion.", "The formation energy leaves out zero-point energy, which matters with so much hydrogen.", "A label such as H1 counts that element's sites, in the structure's order.", "Our list of phases has no other structure of this formula, so none was compared.", "In a wide-gap oxide of Ti, V, Nb, Ta, Mo or W, the gap in r²SCAN+rVV10 is typically 0 to 15% below the measured edge of absorption, by our tests."], "values": {"formation_energy_eV_per_atom": -2.125, "energy_above_hull_meV_per_atom": 0, "cohesive_energy_eV_per_atom": 5.06, "band_gap_eV": 3.58, "gap_is_direct": false, "least_direct_gap_eV": 3.6, "density_g_per_cm3": 2.72, "volume_Å3_per_atom": 9.83, "magnetic_order": "none", "dimensions_of_bonding": 2, "is_polar": false, "nearest_neighbours_Å": {"H–O": 0.97, "P–O": 1.52, "Ti–O": 1.92}, "neighbours": {"Ti": "6 O at 1.92 to 1.96 Å [TiO₆ octahedron]", "H1 and H4": "1 O at 1.00 Å, facing 1 O at 1.68 to 1.70 Å (O–H···O 176 to 179°)", "H2": "1 O at 0.98 Å, facing 1 O at 2.00 Å (O–H···O 171°)", "H3": "1 O at 0.97 Å, facing 1 O at 2.22 Å (O–H···O 127°)", "P1 and P2": "4 O at 1.52 to 1.57 Å", "O1, O3, O4, O6, O7 and O8": "1 P at 1.52 to 1.53 Å and 1 Ti at 1.92 to 1.96 Å (P–O–Ti 138 to 147°)", "O2 and O9": "1 H at 1.00 Å and 1 P at 1.56 to 1.57 Å", "O5": "2 H at 0.97 and 0.98 Å (105° apart)"}, "lowest_mixture_of_other_formulas": [{"formula": "(H3PO4)2·H2O", "space_group": "P2_1/c", "share_of_atoms": 0.396, "formation_energy_eV_per_atom": -1.559, "structure_is_from": "the Materials Project"}, {"formula": "Ti2O(PO4)2·H2O", "space_group": "P2_1", "share_of_atoms": 0.333, "formation_energy_eV_per_atom": -2.57, "structure_is_from": "the Materials Project"}, {"formula": "Ti(H2PO4)(PO4)", "space_group": "P2_1/c", "share_of_atoms": 0.271, "formation_energy_eV_per_atom": -2.347, "structure_is_from": "the Materials Project"}], "energy_above_that_mixture_meV_per_atom": -15}, "measured": ["Measured at an unlisted temperature: a = 8.611 Å, b = 4.993 Å, c = 16.151 Å and β = 110.21° (Salvadó et al., Acta Crystallographica B, 1996; COD 1006111). The relaxed volume is 3.5% smaller. In the measured cell, the relaxed fractional coordinates put every atom within 0.15 Å of its measured place.", "Measured: density 2.61 g/cm³ (α).", "Measured: volume 10.18 Å³/atom (diffraction)."], "structure": {"cell": {"a": 8.559, "b": 4.951, "c": 15.854, "beta": 110.56}, "sites": [["Ti", "4e", 0.2414, 0.2541, 0.4889], ["H", "4e", 0.1564, 0.0685, 0.737], ["H", "4e", 0.1986, 0.6028, 0.7528], ["H", "4e", 0.3082, 0.7174, 0.3311], ["H", "4e", 0.4218, 0.7378, 0.2283], ["P", "4e", 0.0011, 0.754, 0.3891], ["P", "4e", 0.4698, 0.7411, 0.102], ["O", "4e", 0.0548, 0.0392, 0.9088], ["O", "4e", 0.0944, 0.2403, 0.7155], ["O", "4e", 0.1184, 0.1547, 0.5646], ["O", "4e", 0.1524, 0.5583, 0.9128], ["O", "4e", 0.2615, 0.7285, 0.2658], ["O", "4e", 0.3198, 0.5742, 0.5598], ["O", "4e", 0.375, 0.1555, 0.9144], ["O", "4e", 0.4294, 0.0484, 0.5675], ["O", "4e", 0.4826, 0.2535, 0.7938]], "relaxed_in": "r²SCAN+rVV10", "before_relaxation": {"source": "a measured one from the Crystallography Open Database", "space_group": "P2_1/c", "cell": {"a": 8.611, "b": 4.993, "c": 16.151, "beta": 110.21}, "sites": [["Ti", "4e", 0.2412, 0.243, 0.4897], ["H", "4e", 0.144, 0.057, 0.7289], ["H", "4e", 0.1948, 0.61, 0.7548], ["H", "4e", 0.3083, 0.733, 0.3353], ["H", "4e", 0.4133, 0.745, 0.2235], ["P", "4e", 0.0001, 0.746, 0.391], ["P", "4e", 0.468, 0.736, 0.1014], ["O", "4e", 0.0657, 0.0344, 0.9097], ["O", "4e", 0.0962, 0.239, 0.7105], ["O", "4e", 0.1149, 0.168, 0.558], ["O", "4e", 0.1452, 0.5498, 0.9094], ["O", "4e", 0.2553, 0.724, 0.2617], ["O", "4e", 0.3223, 0.5656, 0.5537], ["O", "4e", 0.3668, 0.1701, 0.9125], ["O", "4e", 0.422, 0.0463, 0.5648], ["O", "4e", 0.4883, 0.2471, 0.7967]]}}, "notes_on_the_results": {"notes": ["DFT reaches this structure both by itself and after a learned potential has taken the relaxation's first steps. No distortion of lower symmetry was looked for, except any that an order of spins or orbitals brings, so the crystal may be unstable against one.", "Through its 6 O, Ti shares corners with 6 P. Through its 4 O, each P shares corners with 3 Ti.", "The strongest bonds, judged by their lengths, form layers and separate H₂O groups, and the shortest contact between those is H–O at 1.68 Å. Between atoms other than H it is O–O at 2.68 Å.", "The formation energy is relative to ω-Ti (lower in r²SCAN+rVV10 than its usual form), H₂ molecules, black P (measured enthalpies usually start from red P or else from white P, which lies higher) and O₂ molecules.", "The relaxed crystal is itself among the listed phases, one from the Materials Project, and the Materials Project or the COD lists a sample in its space group.", "No moments survive from a start with parallel spins.", "The band gap is indirect, from Γ to the zone-boundary point k = (0.5, 0.5, 0). The least direct gap lies at Γ. Here k is in the reciprocal axes of the conventional cell."]}, "run_times": {"relaxation_and_ground_state": ["The learned potential PET-MAD, first guess at the structure, which DFT may not use (64 atoms): 23 s on 4 vCPUs (AMD EPYC).", "r²SCAN+rVV10 single point, 2 runs (64 atoms, 18 k-points, spin-polarised): 15 to 17 s each on 16 vCPUs (AMD EPYC).", "r²SCAN+rVV10 relaxation, 4 runs (64 atoms): from 11 s (12 k-points, 3 steps) to 33 s (18 k-points, 11 steps) on 16 vCPUs (AMD EPYC), summing to 76 s.", "r²SCAN+rVV10 single point with band energies, 3 runs (64 atoms, 18 k-points): from 10 s (bands at 10 k-points) to 25 s (bands at 36 k-points) on 16 vCPUs (AMD EPYC), summing to 57 s.", "Together these used 46 vCPU-minutes."]}}